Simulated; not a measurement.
{"formula": "Ni2CoPdTe6", "space_group": "R3", "property": "magnetic ground state among collinear orders", "method": {"name": "r²SCAN", "program": "dft", "known_error": "On metals of V to Ni other than oxides and halides in our tests, it told rightly whether a magnet has a net moment or is an antiferromagnet in 82 of 96, made strong magnets' net moments 14% too large on average, and gave moments to 13 of 22 that have no magnetic order. Its competing phases and elements may have used any of our builds. Put on one zero, their energies agreed within 0.13 meV per atom in nine of ten, but about one magnetic run in fifty ended in another state."}, "notes": ["The moments are spins alone, and a site's is that within a sphere whose radius is about 0.4 of its atom's shortest bond.", "A label such as Ni2 counts that element's sites, in the structure's order.", "The values with spin–orbit coupling rest on a further run, with no atom moved and the spins started along c. All the others leave it out.", "Plain r²SCAN's moments in the antiferromagnetic metals that we tested were about right where the measured ones are large, but 1 to 2 μB too high where those are about 2 μB or less. Plain r²SCAN also gives moments, small or large, to many metals that have no magnetic order."], "caution": "Some of these results are doubtful; see the notes after them.", "structure": {"cell": {"a": 6.701, "c": 17.109}, "sites": [["Ni", "3a", 0, 0, 0], ["Ni", "3a", 0, 0, 0.495], ["Co", "3a", 0, 0, 0.6925], ["Pd", "3a", 0, 0, 0.1942], ["Te", "9b", 0.0009, 0.3172, 0.0914], ["Te", "9b", 0.0267, 0.652, 0.2631]], "relaxed_in": "r²SCAN", "starting_structure": "a calculated one from the Alexandria database"}, "values": {"magnetic_order": "antiferromagnetic", "kind_of_order_is_decided_in_this_method": true, "net_moment_μB_per_formula_unit": 0.0, "site_moments_μB": {"Ni2": [0.32, -0.32], "Co": [0.68, -0.68]}, "with_spin_orbit": {"sizes_of_spin_moments_μB": {"Ni": {"from": 0.01, "to": 0.32}, "Co": 0.69}}, "without_it_on_the_same_k_points": {"sizes_of_spin_moments_μB": {"Ni": {"from": 0.0, "to": 0.33}, "Co": 0.67}}, "list_of_orders": [{"order": "the ground state's order (spins opposed in all of the Co–Ni2 pairs at 3.36 Å)", "energy_meV_per_magnetic_atom": -1.5}, {"order": "no moments", "energy_meV_per_magnetic_atom": 0}]}, "ground_state": {"method": "r²SCAN", "program": "dft", "energy_above_hull_meV_per_atom": 74}, "notes_on_the_results": {"notes": ["By their coarse meshes of k-points, the list's energies can be several meV off.", "Spins are parallel out to 6.70 Å, and opposed in all of the Co–Co pairs at 6.89 Å and in all at 9.61 Å. The spins form alternating (001) layers, 5.7 Å apart. DFT often gives a metal weak moments that the real one lacks, so this one's may not be real.", "This is the lowest state found from 15 collinear starts. The list's distances and energies, per Co, are from rougher runs with fewer k-points, on the structure relaxed from parallel spins. With the two compared states relaxed and with the full k-points, this state lies 6.1 meV per Co below the state without moments."]}}